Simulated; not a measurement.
{"formula": "PbGeS3", "space_group": "P2_1/c", "property": "band gap under pressure", "method": {"name": "r²SCAN+rVV10, from cells of slightly less and more volume with the shape and atoms relaxed, at 0 K", "program": "dft", "known_error": "In our tests of r²SCAN on nine mostly stiff crystals without moments, the gap's dE/d ln V was on average 1.0 eV from the measured one and its dE/dP 7 meV per GPa, though a soft crystal's error per GPa can be many times that."}, "notes": ["Its molecules, chains or layers are only weakly bound to one another, so the modulus, and any slope per GPa, is rough.", "The slopes leave out spin–orbit coupling, which can change them.", "The remaining notes are on the crystal's structure and ground state.", "The gap in r²SCAN+rVV10 is typically 20 to 30% too narrow, by our tests."], "caution": "Some of these results are doubtful; see the notes after them.", "structure": {"cell": {"a": 7.247, "b": 10.397, "c": 6.853, "beta": 105.4}, "sites": [["Pb", "4e", 0.1389, 0.0809, 0.2805], ["Ge", "4e", 0.3187, 0.7055, 0.4916], ["S", "4e", 0.0573, 0.6785, 0.9135], ["S", "4e", 0.2312, 0.5064, 0.4135], ["S", "4e", 0.4862, 0.2187, 0.6902]], "relaxed_in": "r²SCAN+rVV10", "starting_structure": "a calculated one from the Materials Project"}, "values": {"gap_slope_with_pressure_meV_per_GPa": -40.6, "gap_slope_with_log_volume_eV": 1.05, "least_direct_gap_slope_with_log_volume_eV": null, "hydrostatic_bulk_modulus_GPa": 25.8}, "ground_state": {"method": "r²SCAN+rVV10", "program": "dft", "energy_above_hull_meV_per_atom": 0, "band_gap_eV": 2.14, "band_gap_with_spin_orbit_eV": 2.1, "magnetic_order": "none"}, "notes_on_the_results": {"notes": ["With 2% less and more volume (steps of 0.02 in ln V), and the shape and atoms relaxed, the pressure changes by +0.56 and −0.48 GPa, which is a bulk modulus of 25.8 GPa. Each 1% of volume changes a by 0.47%, b by 0.40% and c by 0.14%, and the angles too.", "The r²SCAN+rVV10 gap changes by −18 meV when squeezed and by +24 meV when stretched, so dE/d ln V is 1.05 eV and dE/dP is −40.6 meV per GPa.", "The least direct gap changes by −39 meV when squeezed and by +20 meV when stretched. Those make no single slope. The squeezed side alone gives a dE/d ln V of 1.93 eV and the stretched side 0.98, and neither counts as a result.", "The remaining notes are on the crystal's structure and ground state.", "Learned potentials relaxed some other structures of this formula and put them higher, and DFT didn't calculate them, so one may still be lower."]}, "run_times": {"this_property": ["r²SCAN+rVV10 relaxation in a fixed cell, 9 runs (20 atoms, 90 k-points): from 20 s (4 steps) to 46 s (7 steps) on 16 vCPUs (AMD EPYC), summing to 4.3 min.", "r²SCAN+rVV10 single point with band energies, 3 runs (20 atoms, 20 k-points): from 9 s (bands at 35 k-points) to 10 s (bands at 29 k-points) on 16 vCPUs (AMD EPYC), summing to 28 s.", "Together these used 77 vCPU-minutes."]}}